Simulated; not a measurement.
{"formula": "AlN", "space_group": "P6_3mc", "property": "the optical frequencies, with the atoms that move in each", "method": {"name": "lattice dynamics at Γ, starting from the crystal as relaxed in r²SCANh", "program": "our DFT code", "run_in": "r²SCANh", "as_run": ["Our DFT code calculated the vibrations at Γ by perturbation theory in r²SCANh, for the relaxed crystal."], "in_general": "The harmonic frequencies at the zone centre of the primitive cell are calculated in the ground state's own method and magnetic order, for a metal or an insulator. They leave out the longitudinal shift, anharmonicity and the rest of the zone, so they can't show that a crystal is stable. Against 15 or more crystals' measurements, r²SCAN's and HSE06's highest frequency was typically 2 or 3% off, more if soft. Our DFT code gives the force constants, or VASP the forces on displaced atoms, from which our own scripts take them. The scripts impose the crystal's symmetry and the acoustic sum rule, and find the modes."}, "notes": ["Our DFT code calculated the vibrations at Γ by perturbation theory in r²SCANh, for the relaxed crystal."], "structure": {"cell": {"a": 3.101, "c": 4.965}, "sites": [["Al", "2b", "1/3", "2/3", 0], ["N", "2b", "1/3", "2/3", 0.3819]], "relaxed_in": "r²SCANh", "starting_structure": "a measured one from the Crystallography Open Database"}, "values": {"lowest_optical_vibration_at_Γ_in_cm⁻¹": 253, "highest_vibration_at_Γ_without_the_longitudinal_shift_in_cm⁻¹": 750}, "notes_on_the_results": {"notes": ["Optical vibrations at Γ in cm⁻¹, each with the element that has the largest share of its kinetic energy: 253 (×2, 71% Al), 564 (100% Al), 626 (66% N), 671 (×2, 71% N), 684 (×2, 66% N), 750 (100% N). In a polar crystal these are the transverse frequencies.", "Each element's frequency in cm⁻¹, if one of its atoms moved in every primitive cell, all in step, with the other atoms held, as a root mean square over sites and directions: Al 432 and N 594. That leaves out the forces between an atom and its own copies, the nearest 3.1 Å away, so an atom that moved alone could be far faster. The root mean square of all the frequencies at Γ, with the three acoustic ones as zero, is 519 cm⁻¹."]}, "run_times": {"this_calculation": ["Our DFT code, r²SCANh DFPT Γ-point phonons with their ground state (4 atoms, 320 k-points): 85 s on 16 vCPUs (Intel Xeon)."]}}